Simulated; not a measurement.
{"formula": "Rh4Zn3As", "space_group": "P4/mmm", "property": "optical response and colour of a metal", "method": {"name": "r²SCAN", "program": "dft", "known_error": "In our tests on 21 metals, its reflectance near 633 nm missed the measured one by 4 percentage points in the median, but by 19 to 28 in copper, TiN and AuAl₂, and in an earlier test by 38 in VN."}, "notes": ["The spectrum is that of independent particles, without local fields or spin–orbit coupling. The free electrons' damping isn't calculated, but taken as 0.1 eV. The transitions between bands are smeared by 0.1 eV, and their lifetimes, which would smooth peaks and dips, are left out.", "A reflectance is a flat surface's at normal incidence, and the colour is that of its mirror reflection in daylight. They and ε are means over polarisations. The film is free-standing and has that mean ε, and the sunlight is AM1.5G. The sphere is far smaller than the wavelength, and a value for a range is a mean over photon energy.", "The lowest plasmon is taken as the first energy at which ε₁ rises through zero with an ε₂ under 2, or under 5 if that zero is sharp. The strongest peak of energy loss can lie far higher. Over 8 eV ε₁ often grazes zero, so the plasmon can be many eV wide, and another zero could have counted. Its energy hasn't been tested against measurement."], "values": {"unscreened_plasma_energy_of_free_electrons_eV": 4.16, "least_unscreened_plasma_energy_over_polarisations_eV": 3.95, "polarisation_of_plasmon_and_onset": "none, as they are those of the mean ε", "lowest_plasmon_eV": 19.28, "interband_onset_eV": null, "reflectance_percent": {"450 nm": 54, "550 nm": 53, "633 nm": 52, "650 nm": 52}, "permittivity_at_633_nm": {"ε1": 5.1, "ε2": 22}, "interband_ε2": {"0.5 eV": 35, "0.75 eV": 23, "1 eV": 24, "1.25 eV": 25, "1.5 eV": 24, "2 eV": 22, "3 eV": 14, "5 eV": 6.3}, "colour_CIELAB": {"L*": 78, "a*": 0, "b*": -1, "C*": 1}, "sunlight_absorbed_by_an_opaque_piece_percent": 45, "daylight_through_a_10_nm_film_percent": 21, "width_of_hyperbolic_range_eV": 0.0, "absorption_of_a_small_sphere_in_water_um2_per_um3": {"400 to 700 nm": 14, "700 to 1350 nm": 5.2}, "mean_interband_ε2_from_800_to_2500_nm": 25}, "structure": {"cell": {"a": 4.233, "c": 5.99}, "sites": [["Rh", "4i", 0, 0.5, 0.2583], ["Zn", "1a", 0, 0, 0], ["Zn", "1b", 0, 0, 0.5], ["Zn", "1c", 0.5, 0.5, 0], ["As", "1d", 0.5, 0.5, 0.5]], "relaxed_in": "r²SCAN", "starting_structure": "a calculated one from the Alexandria database"}, "ground_state": {"method": "r²SCAN", "program": "dft", "energy_above_hull_meV_per_atom": 33, "magnetic_order": "none"}, "notes_on_the_results": {"notes": ["The free electrons' plasma energy is 4.16 eV (4.3 across c and 3.9 along c). The mean ε₁ first rises through zero at 0.86 eV, but with an ε₂ of 25 that is too damped to count as a plasmon. The lowest zero that is sharp, or has little loss, is the plasmon at 19.28 eV.", "Up to 8 eV, the mean ε₂ of the transitions between bands has a local peak of 9.8 at 6.0 eV. It is already over 1 at 0.3 eV, the lowest energy that is looked at, so no onset is given. A clear window, in which it stays under 1 just above the plasmon, is looked for only where the plasmon lies under 5 eV.", "At 633 nm, depending on the polarisation, it reflects 53% across c and 50% along c, a contrast of 3 points.", "Between 0.5 and 5 eV, a small sphere of it in water absorbs with its most prominent peak at 4.12 eV, where its cross-section for each volume is 57 μm² per μm³ and ε is −0.98 + 6.3i for the polarisation that absorbs most. The sphere's plasmon needs ε₁ near −3.5 and a small ε₂.", "From 6.18 eV to 6.67 eV, ε₁ is negative for one polarisation and positive for another, and that is the widest of several such stretches. But to count as hyperbolic it has to be larger in size than ε₂ in both, and no such range is 0.05 eV wide. Within that stretch it comes nearest at 6.40 eV, where ε is 1.4 + 9.7i across c and −0.99 + 8.9i along c."]}, "run_times": {"this_property": ["r²SCAN single point with independent-particle optics (8 atoms, 500 k-points, 117 bands, k·p interpolation between the k-points): 94 s on 4 vCPUs (AMD EPYC)."]}}